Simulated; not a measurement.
{"material": "amorphous SiO₂/largely crystalline HfO₂ with an oxide layer of 75% La and 25% P", "family": "dipole layers between amorphous silica and largely crystalline hafnia", "design": {"dopant": "La", "codopant": "P", "share": 25}, "added_cations_1e14_per_cm2": {"La": 5.44, "P": 1.81}, "method": "Learned potentials made this structure. NEP89 quenched the two films, and PET-MAD relaxed them, and then, with every mass set to 25 u, melted the middle of the stack at 5000 K, held it at 3200 K for 4.5 ps, cooled it to 1400 K in 9 ps and then to 100 K, and relaxed it. r²SCAN at 500 eV (PAW, Γ point, dipole correction) then relaxed it for up to 12 steps, towards 0.12 eV/Å. Atoms tagged 0 stayed where the potentials put them, and those tagged 2 moved as one body. The undoped stacks' and crystalline oxides' values were calculated beforehand in the DFT code, with the same PAW files. A threshold shift is the vacuum step of a blank, which is the same stack with a layer of HfO₂, less this stack's. In trials with P alone, no chain of bonds joined the silica to the hafnia in 3 of 16 cells. The shift of such a cell is that of two separate faces with the oxide between them, and not of a bonded gate stack.", "check_against_measurements": "This method missed its check: for six elements, differences between mean shifts were 0.32 V off, where 0.25 was allowed and predicting no change gives 0.44. That supports a large change's direction, and not its size. The other quantities are unchecked. No measured shift was compared for P.", "limits": "There is no silicon channel, gate metal or fixed charge, and the layer was put at the interface by hand. The potentials have no explicit long-range electrostatics. PET-MAD's energies favour large dipoles more than r²SCAN's do, so it probably exaggerates differences between layers. The slab's free faces can set its gap. The melt's height is fixed by an assumed volume for each oxide, which the added thickness mostly repeats.", "note": "This is one small glass. Its step scatters from glass to glass by 0.6 to 1.2 V, depending on the layer, so only the mean of many is a prediction. A state's shares are as the DFT code divides it among the atoms, and another division would give other shares.", "zero_of_the_shifts": "The blank only adds HfO₂ to HfO₂, which should shift nothing, yet its vacuum step lies 0.26 ± 0.05 V from that of the stack with no layer, for an unknown cause. So the zero of these shifts is unsure by about that much, and those from the blank were mostly more negative than the measured ones.", "threshold_shift_of_all_cells_V": {"mean": -0.515, "standard_error": 0.074, "cells": 128, "mean_from_the_stack_with_no_layer": -0.25}, "r2SCAN": {"vacuum_step_hafnia_less_silica_eV": 0.575, "slab_gap_eV": 3.451, "highest_filled_state_shares": {"O": 0.96, "Si": 0.0, "Hf": 0.04, "La": 0.0, "P": 0.0}, "lowest_empty_state_shares": {"O": 0.69, "Si": 0.3, "Hf": 0.0, "La": 0.01, "P": 0.0}, "threshold_shift_V": -2.003, "largest_force_left_eV_per_angstrom": 0.079, "dopants": {"La": {"effective_coordination_number": 5.64, "oxygen_bond_angstrom": 2.439, "share_of_its_oxygens_on_Si": 0.19, "share_of_its_oxygens_on_Hf": 0.65}, "P": {"effective_coordination_number": 3.94, "oxygen_bond_angstrom": 1.539, "share_of_its_oxygens_on_Si": 0.25, "share_of_its_oxygens_on_Hf": 0.25}}, "Si_O_Si_bridges": 42, "oxygens_on_one_Si": 11, "O_O_bonds": 0}, "structure_from_the_learned_potentials": {"cell_angstrom": [10.5, 10.5, 30.0], "elements": "O Si Si Si O O O Si O O O Si Si O Si O Si Si Si O Si O O Si O O O Si Si O O O O O Si O O Si O O Si O O O O Si O O Si O O O O Si O Si O O O Si Si O O Si O O O O O O O O O O O O O O O Hf O O O Hf O O O Hf O O Hf O Hf O O O O Hf O O O Hf O O Hf O O Hf Hf Hf O O O Hf O Hf O O O O O Hf Hf Hf Hf O O O Hf Hf O O Hf O O O Hf Hf Hf O Hf O O O O O O O La La O P O O La O O P La O O O La O O La", "tags": "0011110000011011100100011010011000111010011111001101010011111000110111101221211111121212122121112112222112212112212122121212211112221222112122211111111111111111111111", "positions_angstrom": [[3.377, 3.662, 5.986], [4.443, 4.417, 6.97], [7.216, 6.632, 9.107], [5.018, 2.979, 15.926], [8.851, 3.665, 17.062], [10.15, 5.82, 16.279], [4.053, 10.207, 8.435], [3.452, 9.07, 7.432], [10.32, 10.194, 5.8], [0.429, 7.787, 7.083], [9.6, 4.135, 7.298], [6.074, 10.103, 12.436], [4.982, 0.276, 9.655], [0.727, 4.237, 5.342], [4.695, 5.195, 13.841], [4.376, 1.738, 9.728], [0.096, 8.367, 13.283], [1.226, 7.245, 8.431], [0.24, 4.218, 8.416], [3.422, 4.438, 13.279], [5.361, 7.169, 6.914], [0.87, 9.965, 8.255], [9.397, 2.346, 5.309], [9.597, 8.349, 10.344], [0.751, 1.359, 10.052], [4.699, 8.564, 6.528], [6.391, 0.841, 13.378], [9.644, 3.925, 5.711], [10.428, 0.563, 8.93], [9.88, 8.84, 14.653], [7.481, 9.954, 11.526], [4.219, 6.012, 6.847], [7.773, 5.666, 7.942], [6.551, 6.678, 5.922], [1.35, 2.334, 11.232], [5.232, 3.826, 10.878], [9.821, 3.991, 9.701], [0.819, 9.331, 6.754], [5.262, 4.479, 15.212], [2.749, 7.837, 8.27], [1.814, 3.294, 6.189], [8.368, 7.665, 9.59], [2.526, 3.271, 10.623], [6.429, 2.209, 16.051], [6.034, 5.246, 12.892], [4.87, 8.162, 14.498], [6.019, 4.172, 6.577], [0.948, 5.666, 8.528], [7.838, 0.347, 10.271], [6.598, 0.356, 9.234], [9.992, 1.498, 7.676], [9.607, 8.368, 11.926], [1.41, 1.772, 5.778], [4.04, 3.267, 9.944], [2.364, 9.515, 6.304], [7.235, 5.285, 6.432], [3.842, 2.112, 15.238], [0.036, 3.126, 11.833], [0.512, 7.879, 9.768], [9.166, 3.213, 10.944], [6.461, 4.69, 11.468], [4.112, 3.984, 8.495], [5.928, 7.349, 8.442], [10.37, 1.303, 6.095], [6.778, 5.862, 10.425], [7.907, 3.898, 11.681], [1.483, 3.366, 7.787], [9.27, 10.042, 9.693], [4.967, 10.178, 11.166], [8.534, 1.797, 10.404], [5.772, 7.748, 15.776], [8.346, 4.826, 5.316], [3.339, 0.152, 19.533], [3.388, 5.29, 22.874], [10.387, 0.038, 22.871], [8.643, 0.658, 21.076], [6.887, 7.817, 22.683], [6.808, 0.309, 18.928], [4.172, 6.748, 14.05], [3.417, 8.874, 20.344], [10.476, 0.391, 18.959], [9.674, 8.31, 17.662], [1.337, 0.757, 21.169], [10.388, 3.816, 24.259], [1.344, 8.57, 20.211], [8.636, 2.522, 24.631], [5.118, 5.312, 21.054], [1.637, 1.152, 23.153], [1.682, 9.46, 16.829], [5.137, 7.774, 24.639], [3.388, 3.814, 24.256], [9.907, 0.933, 13.202], [5.139, 1.151, 23.153], [6.381, 2.98, 19.498], [1.672, 5.547, 21.177], [3.639, 7.871, 18.682], [3.386, 2.563, 22.67], [10.25, 9.699, 16.425], [4.688, 0.44, 17.343], [1.641, 4.962, 24.69], [3.387, 0.036, 22.868], [8.638, 6.408, 23.17], [1.637, 2.522, 24.624], [5.351, 8.653, 20.702], [3.344, 4.472, 20.787], [8.638, 10.218, 24.687], [10.388, 5.292, 22.878], [8.488, 7.169, 19.047], [10.387, 9.071, 24.266], [3.098, 0.398, 16.095], [4.505, 3.414, 17.429], [5.138, 2.52, 24.625], [10.38, 2.567, 22.672], [10.35, 4.802, 20.567], [5.138, 4.961, 24.689], [10.333, 9.835, 20.734], [10.379, 7.818, 22.684], [8.635, 7.775, 24.645], [1.262, 0.707, 14.871], [6.886, 2.565, 22.671], [3.124, 5.267, 18.994], [8.637, 1.155, 23.156], [6.866, 9.896, 20.749], [5.14, 6.403, 23.167], [6.889, 3.814, 24.258], [2.643, 5.52, 16.481], [8.613, 6.023, 21.05], [3.425, 2.728, 19.784], [2.492, 3.861, 17.659], [3.388, 9.07, 24.262], [6.89, 5.29, 22.875], [1.639, 10.217, 24.684], [1.717, 1.448, 19.362], [5.136, 10.217, 24.685], [1.635, 7.775, 24.637], [8.639, 4.963, 24.691], [7.028, 4.513, 20.627], [5.002, 1.52, 19.133], [6.888, 9.069, 24.265], [5.41, 0.898, 21.044], [1.638, 6.404, 23.167], [6.888, 0.037, 22.871], [3.385, 7.815, 22.682], [8.818, 3.514, 20.449], [2.255, 1.74, 17.454], [3.946, 9.4, 14.98], [5.769, 8.722, 13.226], [0.803, 3.639, 16.443], [6.578, 9.779, 16.751], [8.564, 1.979, 18.749], [8.758, 0.554, 16.407], [9.913, 4.322, 16.194], [9.637, 3.949, 14.696], [1.831, 1.444, 12.509], [8.134, 2.046, 14.594], [8.612, 8.708, 20.335], [0.965, 3.4, 19.368], [0.85, 0.571, 13.417], [5.2, 6.354, 17.747], [6.894, 8.016, 18.15], [1.144, 9.626, 12.901], [10.249, 6.026, 19.049], [1.466, 7.225, 17.941], [0.86, 7.002, 13.372], [7.111, 5.602, 18.974], [1.554, 5.134, 14.362]]}, "structure_after_r2SCAN": {"cell_angstrom": [10.5, 10.5, 30.0], "elements": "O Si Si Si O O O Si O O O Si Si O Si O Si Si Si O Si O O Si O O O Si Si O O O O O Si O O Si O O Si O O O O Si O O Si O O O O Si O Si O O O Si Si O O Si O O O O O O O O O O O O O O O Hf O O O Hf O O O Hf O O Hf O Hf O O O O Hf O O O Hf O O Hf O O Hf Hf Hf O O O Hf O Hf O O O O O Hf Hf Hf Hf O O O Hf Hf O O Hf O O O Hf Hf Hf O Hf O O O O O O O La La O P O O La O O P La O O O La O O La", "tags": "0011110000011011100100011010011000111010011111001101010011111000110111101221211111121212122121112112222112212112212122121212211112221222112122211111111111111111111111", "positions_angstrom": [[3.377, 3.662, 5.986], [4.443, 4.417, 6.97], [7.228, 6.647, 9.1], [4.819, 2.799, 15.759], [8.654, 3.528, 16.695], [10.018, 5.705, 16.053], [4.053, 10.207, 8.435], [3.452, 9.07, 7.432], [10.32, 10.194, 5.8], [0.429, 7.787, 7.083], [9.6, 4.135, 7.298], [6.002, 10.013, 12.39], [5.012, 0.254, 9.634], [0.727, 4.237, 5.342], [4.578, 5.064, 13.694], [4.465, 1.735, 9.713], [-0.049, 8.297, 13.217], [1.226, 7.245, 8.431], [0.24, 4.218, 8.416], [3.344, 4.313, 13.046], [5.361, 7.169, 6.914], [0.87, 9.965, 8.255], [9.397, 2.346, 5.309], [9.572, 8.334, 10.302], [0.768, 1.378, 10.01], [4.699, 8.564, 6.528], [6.257, 0.764, 13.32], [9.644, 3.925, 5.711], [10.428, 0.563, 8.93], [9.734, 8.788, 14.565], [7.444, 9.926, 11.515], [4.219, 6.012, 6.847], [7.773, 5.666, 7.942], [6.551, 6.678, 5.922], [1.386, 2.312, 11.213], [5.314, 3.852, 10.783], [9.806, 3.983, 9.681], [0.819, 9.331, 6.754], [5.075, 4.308, 15.066], [2.749, 7.837, 8.27], [1.814, 3.294, 6.189], [8.38, 7.721, 9.437], [2.573, 3.218, 10.588], [6.237, 2.064, 15.97], [5.999, 5.18, 12.869], [4.66, 8.043, 14.322], [6.019, 4.172, 6.577], [0.948, 5.666, 8.528], [7.842, 0.342, 10.296], [6.629, 0.33, 9.221], [9.992, 1.498, 7.676], [9.451, 8.245, 11.865], [1.41, 1.772, 5.778], [4.087, 3.249, 9.939], [2.364, 9.515, 6.304], [7.235, 5.285, 6.432], [3.676, 1.928, 15.026], [0.106, 3.166, 11.788], [0.506, 7.88, 9.757], [9.199, 3.203, 10.952], [6.508, 4.704, 11.449], [4.112, 3.984, 8.495], [5.928, 7.349, 8.442], [10.37, 1.303, 6.095], [6.857, 5.925, 10.463], [7.933, 3.897, 11.658], [1.483, 3.366, 7.787], [9.285, 10.05, 9.71], [4.932, 10.085, 11.097], [8.548, 1.794, 10.396], [5.48, 7.644, 15.652], [8.346, 4.826, 5.316], [3.066, -0.004, 19.296], [3.105, 5.096, 22.621], [10.104, -0.155, 22.618], [8.376, 0.498, 20.816], [6.604, 7.624, 22.431], [6.553, 0.175, 18.706], [4.024, 6.612, 13.842], [3.131, 8.738, 20.163], [10.206, 0.175, 18.642], [9.384, 8.168, 17.484], [1.043, 0.583, 20.907], [10.105, 3.622, 24.007], [1.06, 8.397, 19.998], [8.353, 2.329, 24.378], [4.832, 5.168, 20.78], [1.354, 0.959, 22.901], [1.496, 9.289, 16.677], [4.854, 7.581, 24.387], [3.105, 3.621, 24.004], [9.773, 0.944, 12.976], [4.856, 0.958, 22.901], [6.09, 2.828, 19.287], [1.393, 5.348, 20.932], [3.367, 7.689, 18.542], [3.103, 2.37, 22.418], [10.065, 9.626, 16.405], [4.46, 0.222, 17.117], [1.358, 4.769, 24.438], [3.104, -0.157, 22.615], [8.354, 6.214, 22.918], [1.354, 2.328, 24.372], [5.055, 8.519, 20.54], [3.07, 4.295, 20.561], [8.355, 10.025, 24.435], [10.105, 5.098, 22.626], [8.217, 6.999, 18.858], [10.104, 8.878, 24.014], [2.89, 0.216, 15.89], [4.247, 3.22, 17.24], [4.855, 2.327, 24.373], [10.097, 2.374, 22.42], [10.074, 4.618, 20.327], [4.855, 4.768, 24.437], [10.05, 9.656, 20.497], [10.096, 7.625, 22.432], [8.352, 7.582, 24.393], [1.02, 0.608, 14.749], [6.603, 2.372, 22.418], [2.807, 5.091, 18.768], [8.354, 0.962, 22.904], [6.593, 9.72, 20.51], [4.857, 6.21, 22.915], [6.606, 3.621, 24.006], [2.48, 5.356, 16.255], [8.333, 5.858, 20.805], [3.12, 2.568, 19.53], [2.249, 3.681, 17.429], [3.105, 8.877, 24.01], [6.607, 5.097, 22.623], [1.356, 10.024, 24.432], [1.436, 1.267, 19.106], [4.854, 10.024, 24.433], [1.352, 7.582, 24.385], [8.356, 4.77, 24.439], [6.747, 4.349, 20.402], [4.726, 1.353, 18.906], [6.605, 8.876, 24.013], [5.126, 0.735, 20.801], [1.355, 6.211, 22.915], [6.606, -0.156, 22.618], [3.102, 7.622, 22.43], [8.526, 3.355, 20.23], [2.011, 1.571, 17.208], [3.658, 9.254, 14.667], [5.693, 8.615, 13.149], [0.613, 3.494, 16.131], [6.421, 9.626, 16.576], [8.278, 1.859, 18.514], [8.548, 0.463, 16.239], [9.745, 4.225, 15.889], [9.473, 3.925, 14.381], [1.768, 1.35, 12.458], [7.98, 1.988, 14.518], [8.342, 8.532, 20.156], [0.638, 3.2, 19.099], [0.678, 0.505, 13.28], [4.93, 6.202, 17.589], [6.605, 7.889, 18.05], [0.953, 9.569, 12.741], [9.966, 5.837, 18.816], [1.228, 7.029, 17.755], [0.757, 6.951, 13.241], [6.871, 5.412, 18.727], [1.444, 5.041, 14.15]]}, "run_times": ["melt and quench of 2 cells with the learned potential PET-MAD, 64 runs (166 atoms): 2,518 to 6,995 s each on 4 vCPUs (AMD EPYC, Intel Xeon).", "r²SCAN relaxation, 128 runs (166 atoms): 120 to 967 s each on 16 vCPUs (AMD EPYC, Intel Xeon).", "HSE06 single point, 4 runs (166 atoms): 465 to 1,938 s each on 16 vCPUs (AMD EPYC, Intel Xeon)."]}